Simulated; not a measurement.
{"formula": "BaLa2PtO5", "space_group": "P4/mbm", "property": "point defect", "of": {"defect": "Ba vacancy"}, "method": {"name": "r²SCAN supercell at one k-point, searched from several starting structures in PBEsol, corrected for its size, and set against HSE06's band edges", "program": "VASP 6.6.1, with our DFT code for the band edges and the permittivity, and pydefect 0.10.1 for the correction", "known_error": "This sort of defect wasn't checked systematically, but donors' levels deeper than 0.1 eV were 0.4 eV from measured ones on average, and anion vacancies' 0.6 eV, and localised holes were up to 0.8 eV too deep; formation energies were 0.5 eV off for Schottky and Frenkel pairs, nearly all in halides, and a like calculation of neutral oxygen vacancies was 0.8 eV off."}, "notes": ["Charges from +2 to −2 were calculated, in a supercell of 72 atoms whose images lie 11.4 Å apart. There, at one mean-value k-point, away from Γ, VASP relaxed 21 defect structures with PBEsol, and then, with r²SCAN, the best at each charge that the defect held. A relaxation stops, often at its first step in the second functional, once it is predicted to gain under 4 meV more in the first or 8 meV in the second, and that gain is counted. One that runs out of steps may have up to 50 meV left. The size correction (after Kumagai and Oba) uses a static permittivity of 27 to 31 by axis.", "In such a compound of Pt, HSE06's gap may be too wide as well as too narrow, and the levels' depths err with it. The edges' error also passes into the formation energies of charged states, and of those with a shallow or localised carrier.", "The remaining notes are on the crystal's structure and ground state.", "In our tests on compounds of Rh, Ir, Pd, Pt or Au with oxygen or a halogen, the gap in r²SCAN was typically 30 to 50% narrower than HSE06's, which may itself be too wide.", "With spin–orbit coupling a gap in r²SCAN is usually too narrow, so it needn't be nearer the real one than the gap without."], "caution": "Some of these results are doubtful; see the notes after them.", "values": {"host_band_gap_eV": 3.67, "stable_charges": [0, -1, -2], "further_charges_may_be_stable": true, "transition_levels": [{"charges": "0/-1", "above_valence_band_eV": null, "below_conduction_band_eV": null}, {"charges": "-1/-2", "above_valence_band_eV": 0.67, "below_conduction_band_eV": 3.0, "kind": "hole localised at the defect"}], "formation_energy_with_fermi_level_at_valence_band_top_eV": {"0": null, "-1": 2.66, "-2": 3.33}, "formation_energy_with_fermi_level_in_mid_gap_eV": -0.34, "growth_for_these_energies": {"favours_the_defect": "most", "chemical_potentials_from_elements_at_0_K_eV": {"Ba": -5.08}, "in_equilibrium_with": ["O₂ gas at 1000 K and 1 bar", "solid La₄PtO₇ (structure by analogy)", "solid La₂Pt₂O₅ (structure by analogy)"]}, "opposite_growth": {"chemical_potentials_from_elements_at_0_K_eV": {"Ba": -3.42}, "in_equilibrium_with": ["elemental Pt", "solid BaO from the Materials Project", "solid BaLa₂O₄ from the Materials Project"], "adds_to_formation_energy_eV": 1.66}, "unpaired_electrons": {"-1": 1, "-2": 0}, "capture_of_a_carrier": {"charge_before": -1, "captures": "electron", "zero_phonon_line_eV": 3.0, "relaxation_energy_eV": 0.59, "mean_phonon_energy_meV": 72, "huang_rhys_factor": 8.2, "classical_barrier_to_nonradiative_capture_eV": 2.43, "emission_peak_if_radiative_eV": 2.41, "emission_width_at_300_K_eV": 0.52}}, "structure": {"cell": {"a": 6.908, "c": 5.945}, "sites": [["Ba", "2a", 0, 0, 0], ["La", "4h", 0.1753, 0.6753, 0.5], ["Pt", "2d", 0, 0.5, 0], ["O", "2b", 0, 0, 0.5], ["O", "8k", 0.3586, 0.8586, 0.2464]], "relaxed_in": "r²SCAN", "starting_structure": "a measured one from the Crystallography Open Database"}, "ground_state": {"method": "r²SCAN", "program": "our DFT code", "energy_above_hull_meV_per_atom": 0, "magnetic_order": "none"}, "notes_on_the_results": {"notes": ["Aligned by the mean electrostatic potential, HSE06's valence-band top lies 0.78 eV below r²SCAN's, and its conduction-band bottom 0.19 eV above r²SCAN's, whose gap is 2.70 eV with the supercell's settings. These values leave out spin–orbit coupling, which narrows the ground state's gap by 0.14 eV. Unless it is said below, a deep level stays put while those edges move, so its depth changes by that edge's shift.", "The level (0/−1) isn't given: a further hole may well be held like the one before it, but this method can't show how deeply. At the level (−1/−2) the hole is localised on a single Pt (one with 4 O neighbours). Its energy is taken from the orbital that it empties, in the distorted cell with that orbital filled, since r²SCAN would spread it out, and moves with the valence-band top from r²SCAN to HSE06. It isn't known whether the defect can turn positive.", "At a charge of −2, its 10 nearest O (at first 2.97 to 3.04 Å away) move about 0.15 Å outwards, and its 4 nearest Pt (at first 3.45 Å away) move about 0.05 Å outwards. At a charge of −1 the defect has the localised hole. 62% of its orbital is on one Pt, with 15% in all on two O nearby. The Pt's 4 bonds to O, of 2.01 Å, shorten by 0.05 Å.", "At a charge of −1 the defect can capture an electron from the conduction-band bottom, which frees 3.00 eV. The atoms then move, by 1.9 amu^½ Å in mass-weighted distance, and give 0.59 eV to phonons, so the emission peaks at 2.41 eV. Of that relaxation, 0.23 eV is the correction for the cell's size, mostly for the ions' polarisation beyond it. The motion and its forces are only those within the cell. By the forces that set off that motion, the phonons' mean energy is 72 meV, and so the Huang–Rhys factor is 8.2. That makes the band 0.49 eV wide at half its height in the cold, and 0.52 eV at 300 K. The two states' parabolas cross 2.4 eV up, which is the classical barrier to capture without light. Any error in HSE06's gap passes into these energies. Stiff modes rule the phonons' mean energy, so the Huang–Rhys factor is a lower bound. The electron is taken from its band's edge, though by this method it first traps itself in this crystal, by 0.69 eV, which would lower the zero-phonon line by as much. In our tests in GaN, this method's emission peaks were 0.15 to 0.9 eV too low.", "At a charge of +2 and +1 at least one starting structure didn't settle, or rearranged the whole cell, and is left out. At a charge of 0 or above, the vacancy's holes can bond the anions around it in many ways. So further starting structures brought those anions together, or moved one towards the empty site. The most promising new structures, if any, were also relaxed in r²SCAN, and count where it finds them clearly lower. A still lower one isn't ruled out. Much of the conduction-band bottom lies on La, whose 4f levels r²SCAN misplaces, so the defect's levels are less sure than usual.", "These further numbers aren't settled. By r²SCAN's own states, at +2, +1, 0, −1 and −2, without the trapped one, (0/−1) lies 0.71 eV inside the valence band. A carrier in a wide orbital is counted from its band edge there, and moves with it from r²SCAN to HSE06. The energy of so spread a hole depends on the cell. At its one k-point, the perfect crystal's highest filled level lies 0.20 eV below the valence-band top.", "By this method a hole also traps itself in the perfect crystal, by 0.37 eV, so no more than the rest of its depth binds it to the defect.", "These numbers aren't settled, and are only for information. With the Fermi level at the valence-band top, the formation energy came out at 2.63 eV or less at a charge of 0. A bound isn't a run's energy, but that of the next charge with a weakly bound carrier added.", "With the Fermi level at the valence-band top, the formation energy is 6.31 eV at a charge of +2. By these runs that charge is never stable, and in a larger cell the defect may not keep it.", "O₂ is taken as no richer than at 1000 K and 1 bar, and all else is at 0 K. With the Fermi level less than 2.00 eV below the conduction-band bottom its energy is below zero, so it would form until it had pushed the Fermi level back."]}, "run_times": {"this_property": ["Our DFT code, r²SCAN single point (18 atoms, 36 k-points): 10 s on 4 vCPUs (AMD EPYC).", "Our DFT code, HSE06 single point with band energies (18 atoms, 36 k-points, bands at 4 k-points): 2.1 min on 16 vCPUs (AMD EPYC).", "Our DFT code, r²SCAN single point with band energies (18 atoms, 5×5×5 k-mesh, bands at 4 k-points): 15 s on 4 vCPUs (AMD EPYC).", "Our DFT code, r²SCAN DFPT Γ-point phonons, permittivity and Born charges with their ground state (18 atoms, 36 k-points, further k-points of its own for the field's response): 43 s on 16 vCPUs (AMD EPYC).", "pydefect, finite-size charge corrections, 25 runs: 2 to 4 s each on 4 vCPUs (AMD EPYC), summing to 63 s.", "Its runs, timed or not, include those on the perfect crystal, and any on an element, but not those behind its hull of competing phases."]}}